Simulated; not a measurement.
{"formula": "Sn2P5O15", "space_group": "Pc", "property": "band gap", "method": {"name": "HSE06, without phonons or spin–orbit coupling, but for the values that name the coupling", "program": "dft", "known_error": "We have no test on such magnets, and in our tests on 44 magnetic insulators of 3d metals HSE06 missed the measured gap by 0.7 eV on average."}, "notes": ["That is with the moments along c, and is only an estimate, since a magnet's band edges may be other states in the two methods.", "Coordinates of k are in the reciprocal axes of the conventional cell.", "The remaining notes are on the crystal's structure and ground state.", "r²SCAN can choose the wrong magnetic order, or give one to a crystal that really has none."], "caution": "The crystal's structure or ground state is in some doubt; see the notes after the results.", "structure": {"cell": {"a": 5.369, "b": 9.286, "c": 13.532, "beta": 113.55}, "sites": [["Sn", "2a", 0, 0.2095, 0], ["Sn", "2a", 0.067, 0.2133, 0.3436], ["P", "2a", 0.0349, 0.4883, 0.174], ["P", "2a", 0.3449, 0.2993, 0.8379], ["P", "2a", 0.5424, 0.032, 0.7795], ["P", "2a", 0.6292, 0.0226, 0.5793], ["P", "2a", 0.7337, 0.3066, 0.5019], ["O", "2a", 0.1215, 0.4041, 0.0988], ["O", "2a", 0.1187, 0.3034, 0.8758], ["O", "2a", 0.2907, 0.4131, 0.7437], ["O", "2a", 0.3218, 0.1521, 0.7737], ["O", "2a", 0.3408, 0.0117, 0.5013], ["O", "2a", 0.4135, 0.1106, 0.2507], ["O", "2a", 0.4395, 0.3291, 0.4343], ["O", "2a", 0.6501, 0.0878, 0.6919], ["O", "2a", 0.6289, 0.3228, 0.9198], ["O", "2a", 0.7898, 0.1467, 0.5486], ["O", "2a", 0.7773, 0.048, 0.8871], ["O", "2a", 0.8025, 0.1109, 0.0991], ["O", "2a", 0.8039, 0.3989, 0.6094], ["O", "2a", 0.9371, 0.3354, 0.4555], ["O", "2a", 0.9355, 0.4106, 0.2471]], "relaxed_in": "r²SCAN", "starting_structure": "a calculated one from the Materials Project"}, "values": {"band_gap_eV": 1.78, "gap_type": "direct", "valence_top_at": "zone-boundary point k = (0, 0, 0.5)", "conduction_bottom_at": "zone-boundary point k = (0, 0, 0.5)", "least_direct_gap_eV": 1.78, "band_gap_with_spin_orbit_eV": 1.78, "sizes_of_the_largest_moments_within_atomic_spheres_μB": {"Sn": 0.19}}, "ground_state": {"method": "r²SCAN", "program": "dft", "energy_above_hull_meV_per_atom": 67, "band_gap_eV": 1.11, "band_gap_with_spin_orbit_eV": 1.11, "magnetic_order": "antiferromagnetic"}, "notes_on_the_results": {"notes": ["Spin–orbit coupling doesn't change the gap in r²SCAN on this structure, and so is taken not to change HSE06's.", "The remaining notes are on the crystal's structure and ground state.", "By the formula's charges, its Sn has a partly filled s shell, so in the real crystal those ions may split into two valences, and have no moments. In our tests the lowest forms of BaBiO₃, SrBiO₃ and BiO₂ had two Bi sites and no moments."]}, "run_times": {"this_property": ["HSE06 single point with band energies (44 atoms, 18 k-points, bands at 6 k-points, spin-polarised): 92 s on 32 vCPUs (AMD EPYC)."]}}